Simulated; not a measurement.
{"formula": "KBa4Sb3O", "space_group": "I4/mcm", "property": "vacancy", "of": {"defect": "O vacancy", "charge": 0}, "method": {"name": "r²SCAN+rVV10 supercell, relaxed in a fixed cell", "program": "dft", "known_error": "In 25 pure metals the vacancy's energy was 0.3 eV from the measured one on average and up to 1.1 eV off, and O's in twelve oxides 0.8 eV and up to 1.9; no alloy or metallic compound was checked, and of magnetic compounds only two oxides, whose O vacancies were 0.3 and 0.9 eV too high."}, "notes": ["It is in a supercell of 72 atoms that repeats every 12.5 Å.", "In the compound the chemical potential of O is at most its element's, and wherever it is lower, the vacancy costs less by as much.", "Only the neutral defect was calculated, though in a crystal with a gap a charged one may cost less.", "The values leave out spin–orbit coupling.", "The remaining notes are on the crystal's structure and ground state.", "The gap in r²SCAN+rVV10 is typically 20 to 30% too narrow, by our tests."], "values": {"formation_energy_with_its_atom_put_in_its_element_eV": 5.77, "the_same_with_no_atom_moved_eV": 6.48, "element_as": "O₂ molecules", "change_of_net_moment_muB": 0.0}, "structure": {"cell": {"a": 8.839, "c": 16.552}, "sites": [["K", "4c", 0, 0, 0], ["Ba", "16l", 0.159, 0.659, 0.1546], ["Sb", "4a", 0, 0, 0.25], ["Sb", "8h", 0.3843, 0.8843, 0], ["O", "4b", 0, 0.5, 0.25]], "relaxed_in": "r²SCAN+rVV10", "starting_structure": "a calculated one from the Materials Project"}, "ground_state": {"method": "r²SCAN+rVV10", "program": "dft", "energy_above_hull_meV_per_atom": 0, "magnetic_order": "none"}, "notes_on_the_results": {"notes": ["Relaxing moves the nearest atoms: 4 Ba by 0.28 Å outwards.", "The crystal's gap in r²SCAN+rVV10 is 1.30 eV, and the vacancy leaves 1.0 electrons in it, about 0.6 eV above the valence band, and 1.0 electrons in it, about 1.0 eV above the valence band (from 0.8 to 1.3 eV in this cell). Its empty levels lie down to about 0.1 eV under the conduction band. In so small a cell, the vacancy's energy can lie 0.5 eV from a lone one's.", "A learned potential (PET-OMat) gave DFT its first guess, and found no other low minimum by pushing the atoms around this vacancy."]}, "run_times": {"this_property": ["The learned potential PET-OMat, relaxations of a supercell with a vacancy (71 atoms, 1 defect position): 26 s on 16 vCPUs (Intel Xeon).", "r²SCAN+rVV10 relaxation in a fixed cell, 3 runs (4 k-points): from 39 s (71 atoms, spin-polarised, 5 steps) to 67 s (71 atoms, 6 steps) on 16 vCPUs, summing to 2.5 min.", "r²SCAN+rVV10 single point, 5 runs (71 atoms, spin-polarised): from 50 s to 98 s (both of those: 4 k-points) on 16 vCPUs (Intel Xeon), summing to 5.8 min.", "r²SCAN+rVV10 single point (18 atoms, 32 k-points): 19 s on 4 vCPUs (Intel Xeon 6975P-C).", "Together these used 2.4 vCPU-hours.", "Its runs, timed or not, include those on the perfect crystal, but not any shared ones behind its element's energy."]}}